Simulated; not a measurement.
{"formula": "AgZnGaTe3", "space_group": "Cm", "property": "Raman spectrum", "method": {"name": "harmonic modes at Γ, from force constants by displacements in r²SCAN+rVV10, and Born charges and Raman tensors by perturbation theory in r²SCAN, with Placzek's formula for a powder's areas at 532 nm and 300 K, off resonance", "program": "The DFT code, with our own scripts for the modes, their symmetries and their areas", "known_error": "In our tests on 40 insulators, half of 110 measured Raman lines were met within 1.4%, and nine in ten within 7%."}, "notes": ["Strongest means of largest area. Widths aren't calculated, and a narrow line may stand taller.", "Only a few kinds of bond are examined in naming a mode's motion, so it may also stretch others.", "Stability away from Γ wasn't calculated.", "The values leave out spin–orbit coupling.", "The remaining notes are on the crystal's structure and ground state.", "r²SCAN+rVV10 puts Cu's and Ag's filled d levels too high, so such a compound's gap is typically 0.6 to 1.1 eV too narrow, and can close.", "With spin–orbit coupling a gap in r²SCAN+rVV10 is usually too narrow, so it needn't be nearer the real one than the gap without."], "caution": "Some of these results are doubtful; see the notes after them.", "structure": {"cell": {"a": 14.475, "b": 4.325, "c": 6.264, "beta": 115.54}, "sites": [["Ag", "2a", 0, 0, 0], ["Zn", "2a", 0.3327, 0, 0.3272], ["Ga", "2a", 0.6645, 0, 0.6748], ["Te", "2a", 0.1719, 0, 0.4286], ["Te", "2a", 0.4971, 0, 0.7254], ["Te", "2a", 0.8269, 0, 0.0819]], "relaxed_in": "r²SCAN+rVV10", "starting_structure": "a calculated one, made by putting other elements into a structure from the Materials Project or the Crystallography Open Database and relaxing it with the learned potential PET-OMat"}, "values": {"lines_allowed_by_symmetry": 15, "strongest_line_cm-1": null, "strongest_line_percent_of_area": null, "strongest_line_efficiency_1e-9_per_cm_per_sr": null, "total_efficiency_1e-9_per_cm_per_sr": null, "lines": [{"frequency_cm-1": 31, "symmetry": "A″", "area_percent_of_strongest": null, "kinetic_energy_and_motion": "Te 48%, Ag 38%"}, {"frequency_cm-1": 55, "symmetry": "A″", "area_percent_of_strongest": null, "kinetic_energy_and_motion": "Te 56%, Ga 24%, Zn 19%"}, {"frequency_cm-1": 61, "symmetry": "A′", "area_percent_of_strongest": null, "kinetic_energy_and_motion": "Ag 43%, Te 37%"}, {"frequency_cm-1": 68, "symmetry": "A′", "area_percent_of_strongest": null, "kinetic_energy_and_motion": "Te 40%, Ag 30%, Zn 17%"}, {"frequency_cm-1": 114, "symmetry": "A′", "area_percent_of_strongest": null, "kinetic_energy_and_motion": "Te 75%"}, {"frequency_cm-1": 124, "symmetry": "A′", "area_percent_of_strongest": null, "kinetic_energy_and_motion": "Te 41%, Ag 38%"}, {"frequency_cm-1": 130, "symmetry": "A′", "area_percent_of_strongest": null, "kinetic_energy_and_motion": "Te 54%, Ag 38%"}, {"frequency_cm-1": 135, "symmetry": "A″", "area_percent_of_strongest": null, "kinetic_energy_and_motion": "Te 56%, Ag 44%"}, {"frequency_cm-1": 143, "symmetry": "A′", "area_percent_of_strongest": null, "kinetic_energy_and_motion": "Te 97%"}, {"frequency_cm-1": 169, "symmetry": "A′", "area_percent_of_strongest": null, "kinetic_energy_and_motion": "Zn 56%, Te 40%; stretches Zn–Te"}, {"frequency_cm-1": 170, "symmetry": "A″", "area_percent_of_strongest": null, "kinetic_energy_and_motion": "Ga 58%, Te 41%; stretches Ga–Te"}, {"frequency_cm-1": 178, "symmetry": "A″", "area_percent_of_strongest": null, "kinetic_energy_and_motion": "Zn 58%, Te 39%; stretches Zn–Te"}, {"frequency_cm-1": 189, "symmetry": "A′", "area_percent_of_strongest": null, "kinetic_energy_and_motion": "Zn 65%, Te 32%; stretches Zn–Te"}, {"frequency_cm-1": 207, "symmetry": "A′", "area_percent_of_strongest": null, "kinetic_energy_and_motion": "Ga 68%, Te 31%; stretches Ga–Te"}, {"frequency_cm-1": 222, "symmetry": "A′", "area_percent_of_strongest": null, "kinetic_energy_and_motion": "Ga 68%, Te 31%; stretches Ga–Te"}], "optical_modes_by_where_symmetry_allows_them": {"Raman and infrared": "10A′ + 5A″"}, "mean_electronic_permittivity": 9.46}, "ground_state": {"method": "r²SCAN+rVV10", "program": "dft", "energy_above_hull_meV_per_atom": 17, "magnetic_order": "none"}, "notes_on_the_results": {"notes": ["In r²SCAN+rVV10 the least direct gap is only 0.51 eV, under our limit of 0.7 eV, below which a response of third order depends strongly on the gap, and may not be converged. So the lines' areas are unsettled, and nothing that rests on them counts as a value.", "Its lines under 50 cm⁻¹ aren't counted among the strongest, in the shares or in the efficiencies. They lie close to the laser's own line, and their areas go nearly as the inverse square of an unsure frequency. As calculated, and in percent of the strongest line above 50 cm⁻¹, the area is 71 at 31 cm⁻¹.", "By the unsettled areas, the line of largest area above 50 cm⁻¹, at 143 cm⁻¹ and of symmetry A′, has an efficiency of 4230 × 10⁻⁹ per cm and steradian, and 24% of the area of all the transverse lines above 50 cm⁻¹. Together, they have 17649 × 10⁻⁹ per cm and steradian.", "In the vibration at 143 cm⁻¹, with the largest move of an atom taken as 0.1 Å, the first-order changes of length include +0.06 to +0.07 Å for Ga–Te (2.58 to 2.69 Å long), −0.06 to −0.05 Å for Zn–Te (2.60 to 2.66 Å long, and changing most at 2.66) and −0.08 to +0.03 Å for Ag–Te (2.75 to 2.77 Å long).", "With a least direct gap of only 0.51 eV in r²SCAN+rVV10, the Raman strengths are rough, and in our test a gap of 1.2 eV gave ZnO the wrong strongest line. They grow fast as a gap narrows, so any error in the gap shows in them, and a laser of 2.33 eV that is near the real gap, or above it, gives other strengths, by resonance.", "Polar modes are given at their transverse frequencies, with only the Raman area that is scattered within about 15 cm⁻¹ of those. Their longitudinal and oblique waves scatter at other frequencies, up to 232 cm⁻¹, and are left out of the lines, the total and the shares."]}, "run_times": {"this_property": ["r²SCAN+rVV10 finite-difference Γ-point phonons with their ground state (6 atoms, 192 k-points): 92 s on 16 vCPUs (AMD EPYC).", "r²SCAN DFPT permittivity and Born charges with their ground state (6 atoms, 192 k-points, further k-points of its own for the field's response): 87 s on 16 vCPUs (Intel Xeon).", "r²SCAN DFPT Raman tensors and χ⁽²⁾ with their ground state (6 atoms, 48 k-points, 384-point k-mesh for the density and further k-points of its own for the field's response): 17 min on 16 vCPUs (AMD EPYC).", "Together these used 5.3 vCPU-hours."]}}